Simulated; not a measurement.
{"material": "Cr(110) on CoSi(001) (FeSi structure)", "family": "metal films on ceramics with which they would react", "design": {"metal": "Cr(110)", "substrate": "CoSi(001)"}, "interface": "Cr(110) on CoSi(001) (FeSi structure)", "metal_structure": "bcc", "model": "A clean film on a clean face, at 0 K. It is strained to a common cell with at least six of its atoms to a layer, and never to a smaller one or a multiple of that, even where the two lattices match, so it usually meets the face at many different sites. The work of adhesion is the work to part them, or twice the metal's surface energy if that is less. The contact angle follows from it by the Young–Dupré equation.", "method": "r²SCAN+rVV10 with PAW at 450 eV, in our DFT code. The learned potential PET-MAD searched for the face's reconstruction and the film's placing, and DFT relaxed the lowest that it found, with the ceramic's lower half held and the film's outer layers rigid. There is no dipole correction. Each material's crystal and surface energy, and an insulator's band edges, were calculated once beforehand, and aren't among this design's timed runs.", "check_against_measurements": {"summary": "This method failed its check. On 45 pairs that would react, changes in the work of adhesion were 1.3 J/m² from those of liquid drops, mostly read at second hand, where 0.45 was allowed and predicting none gives 0.94. Under half of the large changes had the right sign. The drops' works were divided by 0.78, for temperature. A real drop lies on the products of its reaction, while this film lies on the unreacted crystal. The angle was not scored, and the height and any barrier are unchecked.", "properties": {}}, "warnings": ["This method makes chromium far too magnetic, with 2.4 to 2.8 μB inside test films and a lattice constant of 2.945 Å in our DFT code, and 2.7 μB and 2.950 Å for the crystal in VASP, against a measured 0.62 μB and 2.884 Å (as quoted by Harris-Lee et al. 2021, arXiv:2103.02532). Held nonmagnetic, in cells of other strains, its surface energy was a quarter higher, and its work to part about 0.1 J/m² higher on three oxides and 1.0 higher on one nitride. So its values needn't be real chromium's.", "The pair was screened for reactions by a potential with no spin, which can miss this metal's."], "caution": "Some of these results are doubtful; see the notes after them.", "work_of_adhesion_J_per_m2": 3.78, "work_to_part_J_per_m2": 3.78, "work_to_part_before_sides_relax_J_per_m2": 4.13, "work_to_part_by_PET_MAD_J_per_m2": 4.33, "given_back_as_sides_relax_J_per_m2": {"film": 0.14, "ceramic": 0.21}, "contact_angle_degrees": 78, "metal_surface_energy_J_per_m2": 3.13, "ceramic_surface_energy_mean_of_both_faces_J_per_m2": 2.4, "first_layer_above_highest_ceramic_atom_angstrom": 1.91, "first_layer_to_nearest_ceramic_atom": {"Cr–Co": {"least_angstrom": 2.26, "mean_angstrom": 2.62, "film_atoms": 12, "film_atoms_near_the_least": 5, "near_means_within_angstrom": 0.35}, "Cr–Si": {"least_angstrom": 2.35, "mean_angstrom": 2.57, "film_atoms": 12, "film_atoms_near_the_least": 10, "near_means_within_angstrom": 0.35}}, "in_the_top_angstrom_of_a_cell_of_the_bare_face": "2 Si and 2 Co", "area_angstrom2": 76.6, "film_principal_strains": [0.0506, -0.0095], "angle_as_laid_between_film_shortest_in_plane_bond_and_face_shortest_repeat_degrees": 8.1, "k_mesh": [4, 2, 1], "crystals": ["CoSi is indexed in P213, with a = 4.376 Å, as DFT relaxed it. It started from the Crystallography Open Database's entry 1010036, which PET-MAD relaxed first."], "structure_relaxed_by_PET_MAD": {"cell_angstrom": [[4.376, 4.376, 0.0], [-8.751, 8.751, 0.0], [0.0, 0.0, 26.118]], "elements": ["Co", "Co", "Co", "Co", "Si", "Si", "Si", "Si", "Si", "Si", "Si", "Si", "Co", "Co", "Co", "Co", "Co", "Co", "Co", "Co", "Si", "Si", "Si", "Si", "Si", "Si", "Si", "Si", "Co", "Co", "Co", "Co", "Co", "Co", "Co", "Co", "Si", "Si", "Si", "Si", "Si", "Si", "Si", "Si", "Co", "Co", "Co", "Co", "Co", "Co", "Co", "Co", "Si", "Si", "Si", "Si", "Si", "Si", "Si", "Si", "Co", "Co", "Co", "Co", "Cr", "Cr", "Cr", "Cr", "Cr", "Cr", "Cr", "Cr", "Cr", "Cr", "Cr", "Cr", "Cr", "Cr", "Cr", "Cr", "Cr", "Cr", "Cr", "Cr", "Cr", "Cr", "Cr", "Cr", "Cr", "Cr", "Cr", "Cr", "Cr", "Cr", "Cr", "Cr", "Cr", "Cr", "Cr", "Cr", "Cr", "Cr", "Cr", "Cr", "Cr", "Cr", "Cr", "Cr", "Cr", "Cr", "Cr", "Cr"], "positions_angstrom": [[-0.494, 6.984, 5.547], [-4.87, 6.984, 5.547], [-4.87, 11.359, 5.547], [-0.494, 2.608, 5.547], [-2.69, 6.176, 5.5], [-2.69, 10.552, 5.5], [1.685, 1.8, 5.5], [1.685, 6.176, 5.5], [-0.43, 4.792, 6.126], [-0.43, 9.167, 6.126], [-4.805, 9.167, 6.126], [3.946, 4.792, 6.126], [-2.654, 8.328, 6.346], [-7.03, 8.328, 6.346], [1.721, 3.952, 6.346], [-2.654, 3.952, 6.346], [-1.749, 6.091, 7.622], [-1.749, 10.467, 7.622], [-6.125, 10.467, 7.622], [2.627, 6.091, 7.622], [-3.975, 6.967, 7.635], [-3.975, 11.342, 7.635], [0.401, 2.591, 7.635], [0.401, 6.967, 7.635], [-1.778, 8.342, 8.458], [-6.154, 8.342, 8.458], [2.598, 3.966, 8.458], [-1.778, 3.966, 8.458], [-3.92, 4.831, 8.503], [-3.92, 9.207, 8.503], [0.456, 0.456, 8.503], [0.456, 4.831, 8.503], [-0.476, 7.024, 9.758], [-4.854, 7.038, 9.798], [-4.857, 11.395, 9.752], [-0.457, 2.629, 9.737], [-2.619, 6.162, 9.85], [-2.616, 10.531, 9.923], [1.773, 1.745, 9.881], [1.781, 6.12, 9.795], [-0.445, 4.769, 10.591], [-4.783, 4.816, 10.636], [-4.76, 9.176, 10.672], [-0.399, 0.36, 10.658], [-2.616, 8.28, 10.707], [-7.036, 8.262, 10.778], [1.687, 3.872, 10.701], [-2.622, 3.888, 10.594], [-1.709, 6.131, 11.984], [-6.017, 6.15, 12.106], [-6.033, 10.522, 12.022], [-1.724, 1.696, 11.876], [-3.86, 6.954, 12.251], [-3.898, 11.352, 12.681], [0.437, 2.625, 12.316], [0.436, 6.979, 11.96], [-1.537, 8.343, 12.83], [-6.085, 8.474, 12.866], [2.524, 3.991, 12.818], [-1.717, 3.785, 12.691], [-3.748, 4.742, 12.728], [-3.795, 9.101, 12.83], [-8.39, 9.223, 12.872], [0.368, 4.885, 12.731], [-0.132, 9.398, 14.772], [3.137, 6.404, 14.58], [-2.852, 12.208, 14.814], [2.005, 11.462, 14.639], [5.332, 8.565, 14.785], [-0.667, 14.468, 14.709], [-0.384, 11.851, 14.686], [2.748, 9.239, 14.705], [5.787, 6.185, 14.652], [-2.488, 9.813, 14.728], [0.636, 6.945, 14.52], [3.561, 3.897, 14.875], [-1.377, 10.827, 16.677], [1.579, 7.947, 16.51], [4.514, 5.049, 16.633], [0.827, 13.013, 16.618], [3.797, 10.173, 16.527], [6.695, 7.191, 16.662], [1.14, 10.437, 16.598], [4.098, 7.544, 16.534], [-1.724, 13.383, 16.622], [-1.05, 8.216, 16.582], [1.955, 5.412, 16.558], [-3.926, 11.139, 16.674], [0.101, 9.377, 18.536], [3.018, 6.46, 18.536], [-2.816, 12.294, 18.536], [2.289, 11.565, 18.536], [5.206, 8.648, 18.536], [-0.628, 14.482, 18.536], [-0.263, 11.93, 18.536], [2.654, 9.012, 18.536], [5.571, 6.095, 18.536], [-2.451, 9.742, 18.536], [0.466, 6.825, 18.536], [3.383, 3.908, 18.536], [-1.357, 10.836, 20.618], [1.56, 7.918, 20.618], [4.477, 5.001, 20.618], [0.831, 13.023, 20.618], [3.748, 10.106, 20.618], [6.665, 7.189, 20.618], [1.195, 10.471, 20.618], [4.112, 7.554, 20.618], [-1.722, 13.388, 20.618], [-0.992, 8.283, 20.618], [1.925, 5.366, 20.618], [-3.91, 11.2, 20.618]]}, "structure_relaxed_by_DFT": {"cell_angstrom": [[4.376, 4.376, 0.0], [-8.751, 8.751, 0.0], [0.0, 0.0, 26.118]], "elements": ["Co", "Co", "Co", "Co", "Si", "Si", "Si", "Si", "Si", "Si", "Si", "Si", "Co", "Co", "Co", "Co", "Co", "Co", "Co", "Co", "Si", "Si", "Si", "Si", "Si", "Si", "Si", "Si", "Co", "Co", "Co", "Co", "Co", "Co", "Co", "Co", "Si", "Si", "Si", "Si", "Si", "Si", "Si", "Si", "Co", "Co", "Co", "Co", "Co", "Co", "Co", "Co", "Si", "Si", "Si", "Si", "Si", "Si", "Si", "Si", "Co", "Co", "Co", "Co", "Cr", "Cr", "Cr", "Cr", "Cr", "Cr", "Cr", "Cr", "Cr", "Cr", "Cr", "Cr", "Cr", "Cr", "Cr", "Cr", "Cr", "Cr", "Cr", "Cr", "Cr", "Cr", "Cr", "Cr", "Cr", "Cr", "Cr", "Cr", "Cr", "Cr", "Cr", "Cr", "Cr", "Cr", "Cr", "Cr", "Cr", "Cr", "Cr", "Cr", "Cr", "Cr", "Cr", "Cr", "Cr", "Cr", "Cr", "Cr"], "positions_angstrom": [[-0.494, 6.984, 5.547], [-4.87, 6.984, 5.547], [-4.87, 11.359, 5.547], [-0.494, 2.608, 5.547], [-2.69, 6.176, 5.5], [-2.69, 10.552, 5.5], [1.685, 1.8, 5.5], [1.685, 6.176, 5.5], [-0.43, 4.792, 6.126], [-0.43, 9.167, 6.126], [-4.805, 9.167, 6.126], [3.946, 4.792, 6.126], [-2.654, 8.328, 6.346], [-7.03, 8.328, 6.346], [1.721, 3.952, 6.346], [-2.654, 3.952, 6.346], [-1.749, 6.091, 7.622], [-1.749, 10.467, 7.622], [-6.125, 10.467, 7.622], [2.627, 6.091, 7.622], [-3.975, 6.967, 7.635], [-3.975, 11.342, 7.635], [0.401, 2.591, 7.635], [0.401, 6.967, 7.635], [-1.778, 8.342, 8.458], [-6.154, 8.342, 8.458], [2.598, 3.966, 8.458], [-1.778, 3.966, 8.458], [-3.92, 4.831, 8.503], [-3.92, 9.207, 8.503], [0.456, 0.456, 8.503], [0.456, 4.831, 8.503], [-0.485, 7.042, 9.784], [-4.864, 7.047, 9.811], [-4.846, 11.395, 9.761], [-0.442, 2.649, 9.77], [-2.626, 6.17, 9.864], [-2.629, 10.528, 9.919], [1.779, 1.75, 9.907], [1.775, 6.137, 9.807], [-0.442, 4.801, 10.605], [-4.777, 4.816, 10.656], [-4.768, 9.183, 10.704], [-0.402, 0.353, 10.678], [-2.634, 8.286, 10.724], [-7.048, 8.255, 10.795], [1.692, 3.888, 10.702], [-2.629, 3.906, 10.591], [-1.715, 6.178, 12.006], [-6.051, 6.131, 12.054], [-6.049, 10.495, 12.085], [-1.714, 1.708, 11.882], [-3.9, 6.952, 12.258], [-3.916, 11.35, 12.695], [0.447, 2.612, 12.277], [0.44, 6.993, 11.991], [-1.523, 8.38, 12.84], [-6.074, 8.422, 12.894], [2.513, 4.011, 12.845], [-1.679, 3.839, 12.638], [-3.718, 4.751, 12.758], [-3.814, 9.095, 12.866], [-8.363, 9.199, 12.901], [0.38, 4.893, 12.732], [-0.051, 9.459, 14.879], [3.15, 6.426, 14.593], [-2.835, 12.297, 14.964], [2.076, 11.55, 14.765], [5.363, 8.634, 14.921], [-0.638, 14.497, 14.829], [-0.37, 11.946, 14.827], [2.706, 9.148, 14.8], [5.709, 6.154, 14.784], [-2.495, 9.814, 14.839], [0.455, 6.903, 14.611], [3.504, 3.864, 14.977], [-1.383, 10.858, 16.961], [1.561, 7.944, 16.831], [4.487, 5.05, 16.924], [0.806, 13.041, 16.906], [3.746, 10.15, 16.865], [6.685, 7.196, 16.961], [1.164, 10.491, 16.9], [4.124, 7.581, 16.871], [-1.723, 13.413, 16.941], [-1.022, 8.294, 16.878], [1.941, 5.417, 16.876], [-3.907, 11.202, 16.969], [0.098, 9.4, 18.995], [3.016, 6.483, 18.995], [-2.819, 12.317, 18.995], [2.286, 11.588, 18.995], [5.203, 8.671, 18.995], [-0.631, 14.505, 18.995], [-0.266, 11.952, 18.995], [2.651, 9.035, 18.995], [5.568, 6.118, 18.995], [-2.454, 9.765, 18.995], [0.463, 6.848, 18.995], [3.38, 3.93, 18.995], [-1.36, 10.859, 21.078], [1.557, 7.941, 21.078], [4.474, 5.024, 21.078], [0.828, 13.046, 21.078], [3.745, 10.129, 21.078], [6.662, 7.212, 21.078], [1.192, 10.494, 21.078], [4.11, 7.577, 21.078], [-1.725, 13.411, 21.078], [-0.996, 8.306, 21.078], [1.922, 5.389, 21.078], [-3.913, 11.223, 21.078]]}, "notes_on_the_results": {"warnings": ["Some of the ceramic's atoms have moments in the joined cell, so its bare slab was relaxed with spin too, from those moments. That lowered it by 0.20 J/m², with moments that ended at up to 0.92 μB. The work to part allows for this, though only roughly, since the two cells' moments needn't be arranged alike. The ceramic's surface energy doesn't.", "By PET-MAD's energies of known phases, these two would react, by 0.04 eV an atom. This is their contact before any new phase has grown."]}, "run_times": ["search of a film's placings with PET-MAD (112 atoms): 70 s on 16 vCPUs (Intel Xeon).", "r²SCAN+rVV10 relaxation of a slab in our DFT code (112 atoms): 4,692 s on 60 vCPUs (AMD EPYC).", "r²SCAN+rVV10 relaxation of a slab in our DFT code, 6 runs (48 to 64 atoms): 54 to 1,770 s each on 16 vCPUs (AMD EPYC, Intel Xeon)."]}